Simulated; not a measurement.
{"title": "On amorphous Al₂O₃ with 7.2 F per nm², AlCl(CH₃)₂ hands one Cl to one Al atom, and leaves with one of the surface's halogen atoms", "sort": "barrier of a ligand exchange", "process": "A model of a step in thermal atomic layer etching. Materials and reagents are varied systematically, so this pair needn't be a known or workable etch.", "equation": "F* + AlCl(CH₃)₂ → Cl* + AlF(CH₃)₂", "notation": "A star marks what is bound to the surface. Each gas is the one written molecule, though some would condense or form dimers, as those of Al and Ga do strongly.", "surface": "amorphous Al₂O₃ with 7.2 F per nm². The reacting atom is one of the top Al atoms, chosen for its bonds to F. It starts with 2 O and 2 F as neighbours, of which 1 F is terminal. Only paths that hand the ligand to that atom were searched.", "series": [{"series": "On fluorides and fluorinated surfaces, AlCl(CH₃)₂ hands one Cl to a metal atom, and leaves with one of the surface's halogen atoms", "what_changes": "the surface", "here": "amorphous Al₂O₃ with 7.2 F per nm²"}, {"series": "On surfaces of Al₂O₃ that end in a halide, AlCl(CH₃)₂ hands one Cl to a metal atom, and leaves with one of the surface's halogen atoms", "what_changes": "the face or the site", "here": "amorphous Al₂O₃ with 7.2 F per nm²"}, {"series": "On amorphous Al₂O₃ with 7.2 F per nm², a reagent hands one Cl to one Al atom, and leaves with one of the surface's halogen atoms", "what_changes": "the reagent", "here": "AlCl(CH₃)₂"}, {"series": "On amorphous Al₂O₃ with 7.2 F per nm², a compound of Al hands one Cl to one Al atom, and leaves with one of the surface's halogen atoms", "what_changes": "the ligands that stay", "here": "AlCl(CH₃)₂"}, {"series": "On amorphous Al₂O₃ with 7.2 F per nm², Al(CH₃)₂L hands one L to one Al atom, and leaves with one of the surface's halogen atoms", "what_changes": "the ligand L", "here": "Cl"}], "method": {"slab": "The slab was cut from a glass that the learned potential PET-MAD-S 1.6 quenched from the melt, and that r²SCAN+rVV10 relaxed to zero stress. Its lower part is held, and carries three split water molecules. That potential placed the water, and annealed the slab, and r²SCAN+rVV10 then chose among several forms. The top's F atoms took the places of the hydroxyls from four split water molecules. A search with that potential then led to a lower form of its top, which DFT confirmed and relaxed. For this record DFT relaxed all but the 52 held atoms of the slab's 103 (Al₃₆H₆O₅₃F₈), in a periodic cell of 10.36 by 10.70 Å at 90° (1.11 nm²) that is 27.5 Å high.", "dft": "Plane-wave PAW DFT, with a cutoff of 570 eV (around which the plane waves fade out), the Γ point alone, Gaussian smearing of 0.02 eV and a dipole correction. Each gas is one molecule in a box, at the same cutoff. Structures were converged on r²SCAN+rVV10's own forces, to 0.03 eV/Å unless a doubt says otherwise, by our optimiser, in which a learned potential only chooses the next point. Each energy is then a single point with a search for lower electronic states, magnetic ones included. The values in HSE06-D3(BJ), rev-vdW-DF2, RPBE and ωB97M-V are such single points on r²SCAN+rVV10's structures, and not those methods' own minima or saddles. RPBE has no dispersion term, so can put a state that dispersion binds, as it does a large adsorbed molecule, far too high.", "search": "Paths were searched with the potential PET-MAD (PET-MAD-S 1.6, learned from r²SCAN without spin), with D3(BJ) added. From 13 choices of reacting atoms it relaxed 272 poses with the bonds half made, tried to climb from 54 of them to saddles, and drove the bonds from 52 other starts, and found 48 paths, repeats included. The choices were of these sorts: Al goes to a terminal F of the same Al atom; Al goes to a terminal F that isn't bonded to that Al atom; Al goes to a bridging F of the same Al atom; Al goes to a bridging F that isn't bonded to that Al atom. 7 of the lowest paths were then tried in DFT. The record gives one that runs downhill from the gas if there is one, and otherwise the lowest, preferring those without side reactions. Each saddle has a negative curvature in DFT, and was followed down on both sides. A lower path, or another reaction altogether, may exist. Any barrier between the gas and the path's start wasn't searched for in DFT. Where a path's products lie above its saddle, it was ranked mostly by their energy in the potential. The potential also searched for deeper bound states, from about 30 starts in which the ligand had already passed. In r²SCAN+rVV10, none had a rise to the products over 0.1 eV above the path's largest.", "zero_point_terms": "They are harmonic, from the vibrations of 15 atoms at and around the reacting bonds, with all the others held.", "warnings": "The optimiser's points go through the program's interface for dynamics, which can warn of a trajectory's energy whenever the search jumps to an unrelated structure. A real change of electronic state at a given structure shows against its single point, and is then listed as a doubt."}, "known_errors": ["This sort missed our check against the temperatures at which chlorosilanes begin to exchange Cl for F on fluoride powders, which tests only an order. Over 14 cases, the path's highest point over the free reagent in r²SCAN+rVV10 put 16 of 22 like pairs (73%) in the measured order, where the mark was 75% and chance gives 50%. No other reagent or sort of surface was tested. Si(CH₃)₄, which doesn't react, lay above SiCl₄ on 5 of the 5 fluorides that have both values, where the mark was 5 of 6. No single step's measured barrier was found.", "A search with twice the effort and another seed led DFT to a highest saddle or a product over 0.1 eV lower in 8 of 28 repeated cases (by up to 1.19 eV), and to another sort of outcome in 3. On bare oxides alone, it found a lower one in 4 of 7. A finer k-mesh changed 14 cases' energies by 0.003 eV on average (0.4% of their mean size), and by at most 0.01.", "Molecules and crystals passed our check of the changes between like cases, against measured or tabulated enthalpies, which include the vibrations that these energies lack. r²SCAN+rVV10's mean errors, with their shares of the enthalpies' mean size, were 0.17 eV (5%) for 19 sublimations of halides, 0.10 eV (9%) for 13 gaseous dimers and adducts, 0.31 eV (33%) for 9 gas reactions that each exchange two to four F for Cl (half of it from InF₃ alone) and 0.33 eV (35%) for 4 reactions that form gaseous acetylacetonates. In the first two groups its values mostly lie above the enthalpies. On r²SCAN+rVV10's structures the four shares were 4, 8, 50 and 52% in HSE06-D3(BJ); 11, 10, 39 and 46% in rev-vdW-DF2; 43, 42, 41 and 53% in RPBE; 4, 5, 35 and 24% in ωB97M-V.", "Energies are electronic ones, extrapolated to no smearing, with no zero-point, thermal or entropy terms and no spin–orbit coupling. They hold for this slab and coverage, and the slab's size wasn't varied for this case."], "doubts": ["This is one patch of 1.1 nm² of one glass, whose sites differ from each other and from other patches'.", "Some of these results are doubtful; see the notes after them."], "reacting_bonds": {"site_and_mechanism": "Al goes to a terminal F of the same Al atom", "bonds_to_form": ["Cl105–Al84", "Al104–F101"], "bonds_to_break": ["Al104–Cl105"], "bonds_free_to_break_or_stay": ["F101–Al84"]}, "outcome": "One saddle was found on the path. The step's largest rise is from the adsorbed complex to the products apart.", "values": [{"quantity": "barrier", "definition": "The energy of the saddle less that of the adsorbed complex. The path itself starts 0.44 eV above the latter, and no barrier between those two was calculated.", "eV": {"r²SCAN+rVV10": 0.8, "HSE06-D3(BJ)": 0.85, "rev-vdW-DF2": 0.73, "RPBE": 0.75, "ωB97M-V": 0.78}, "agreement": "The slab's 4 methods with dispersion span 0.12 eV, or 15% of r²SCAN+rVV10's value.", "zero_point_term_to_add_eV": {"r²SCAN+rVV10": -0.01}}, {"quantity": "saddle's energy from the gas", "definition": "The energy of the saddle less that of the reactants apart. It's negative where the saddle lies below the gas's level.", "eV": {"r²SCAN+rVV10": -1.18, "HSE06-D3(BJ)": -1.18, "rev-vdW-DF2": -0.98, "RPBE": -0.16, "ωB97M-V": -1.18}, "agreement": "The slab's 4 methods with dispersion agree on the sign, and span 0.20 eV, or 17% of r²SCAN+rVV10's value. RPBE, without dispersion, has the same sign as r²SCAN+rVV10.", "zero_point_term_to_add_eV": {"r²SCAN+rVV10": 0.04}}, {"quantity": "reverse barrier", "definition": "The energy of the saddle less that of the path's end.", "eV": {"r²SCAN+rVV10": 0.07, "HSE06-D3(BJ)": 0.09, "rev-vdW-DF2": 0.05, "RPBE": 0.05, "ωB97M-V": 0.06}, "agreement": "The slab's 4 methods with dispersion span 0.04 eV.", "zero_point_term_to_add_eV": {"r²SCAN+rVV10": -0.01}}, {"quantity": "largest rise", "definition": "Each method's own largest rise from one state to a later one, between the reactants and the products, among the states that it calculated. In r²SCAN+rVV10 it's from the adsorbed complex to the products apart.", "eV": {"r²SCAN+rVV10": 2.0, "HSE06-D3(BJ)": 2.01, "rev-vdW-DF2": 1.71, "RPBE": 0.99, "ωB97M-V": 1.94}, "agreement": "The slab's 4 methods with dispersion span 0.30 eV, or 15% of r²SCAN+rVV10's value.", "zero_point_term_to_add_eV": {"r²SCAN+rVV10": -0.06}}, {"quantity": "adsorption energy", "definition": "The energy of the adsorbed complex less that of the reactants apart. It's negative where the gas binds. That state is a chemically bound adduct, with Al104–F101 formed. Only places near the reacting sites were searched.", "eV": {"r²SCAN+rVV10": -1.98, "HSE06-D3(BJ)": -2.03, "rev-vdW-DF2": -1.71, "RPBE": -0.91, "ωB97M-V": -1.95}, "agreement": "The slab's 4 methods with dispersion agree on the sign, and span 0.32 eV, or 16% of r²SCAN+rVV10's value. RPBE, without dispersion, has the same sign as r²SCAN+rVV10.", "zero_point_term_to_add_eV": {"r²SCAN+rVV10": 0.05}}, {"quantity": "reaction energy", "definition": "The energy of the products apart less that of the reactants apart. It's negative where the step releases energy. The surface after was relaxed from this path's end, and may not be in its lowest form.", "eV": {"r²SCAN+rVV10": 0.02, "HSE06-D3(BJ)": -0.02, "rev-vdW-DF2": 0.0, "RPBE": 0.08, "ωB97M-V": -0.01}, "agreement": "The slab's 4 methods with dispersion lie on both sides of zero, and span 0.04 eV.", "zero_point_term_to_add_eV": {"r²SCAN+rVV10": -0.01}}, {"quantity": "reaction energy before anything leaves", "definition": "The energy of the path's end less that of the reactants apart.", "eV": {"r²SCAN+rVV10": -1.25, "HSE06-D3(BJ)": -1.27, "rev-vdW-DF2": -1.03, "RPBE": -0.21, "ωB97M-V": -1.24}, "agreement": "The slab's 4 methods with dispersion agree on the sign, and span 0.24 eV, or 19% of r²SCAN+rVV10's value. RPBE, without dispersion, has the same sign as r²SCAN+rVV10.", "zero_point_term_to_add_eV": {"r²SCAN+rVV10": 0.05}}, {"quantity": "desorption energy of what leaves", "definition": "The energy of the products apart less that of the path's end. It includes the surface's relaxation afterwards, and no barrier to it was searched for.", "eV": {"r²SCAN+rVV10": 1.27, "HSE06-D3(BJ)": 1.25, "rev-vdW-DF2": 1.03, "RPBE": 0.29, "ωB97M-V": 1.23}, "agreement": "The slab's 4 methods with dispersion agree on the sign, and span 0.24 eV, or 19% of r²SCAN+rVV10's value. RPBE, without dispersion, has the same sign as r²SCAN+rVV10.", "zero_point_term_to_add_eV": {"r²SCAN+rVV10": -0.06}}], "rate_constants": {"about": "log₁₀ of rates in s⁻¹ over one saddle at one site, by harmonic transition-state theory. Each takes its method's energies, and r²SCAN+rVV10's quantum vibrations of the atoms that the zero-point terms cover, with those under 50 cm⁻¹ raised to that. The spread is that of the methods with dispersion. It isn't the whole error, since tunnelling, other paths, anharmonic motion and the other atoms' entropy are left out. None is given where a barrier is too low for the theory, or from a molecule that the method binds by under 3kT. They haven't been checked against measurements, and aren't rates of growth or etching.", "tables": [{"of": "From the adsorbed complex over the saddle. The molecule can desorb instead, so this doesn't rank gases by how readily they react. The products lie above this saddle, so the whole step can be far slower.", "rates": [{"celsius": 150, "log10_per_second": {"r²SCAN+rVV10": 3.3, "HSE06-D3(BJ)": 2.8, "rev-vdW-DF2": 4.2, "RPBE": 4.0, "ωB97M-V": 3.6}, "spread_in_decades": 1.4}, {"celsius": 250, "log10_per_second": {"r²SCAN+rVV10": 5.1, "HSE06-D3(BJ)": 4.7, "rev-vdW-DF2": 5.8, "RPBE": 5.7, "ωB97M-V": 5.4}, "spread_in_decades": 1.1}, {"celsius": 350, "log10_per_second": {"r²SCAN+rVV10": 6.4, "HSE06-D3(BJ)": 6.0, "rev-vdW-DF2": 7.0, "RPBE": 6.8, "ωB97M-V": 6.6}, "spread_in_decades": 1.0}]}, {"of": "Backwards from the path's end over the saddle. The molecule can desorb instead, so this doesn't rank gases by how readily they react.", "rates": [{"celsius": 150, "log10_per_second": {"r²SCAN+rVV10": 12.0, "HSE06-D3(BJ)": 11.8, "rev-vdW-DF2": null, "RPBE": null, "ωB97M-V": null}}, {"celsius": 250, "log10_per_second": {"r²SCAN+rVV10": null, "HSE06-D3(BJ)": 12.0, "rev-vdW-DF2": null, "RPBE": null, "ωB97M-V": null}}, {"celsius": 350, "log10_per_second": {"r²SCAN+rVV10": null, "HSE06-D3(BJ)": 12.2, "rev-vdW-DF2": null, "RPBE": null, "ωB97M-V": null}}]}]}, "notes": ["The bond Al104–F101 is already made at the path's start, so the reagent is chemically bound there, and any barrier to that bond's forming is unknown."], "states": {"about": "All of these are r²SCAN+rVV10's, unless a key names another method. An atom's number is its place in the cell, and a bonded neighbour is any atom within about 1.3 times the sum of the covalent radii, which at a saddle can be a mere contact. Energies count from the surface before the step, with any arriving gas far away. An imaginary wavenumber is from DFT's curvature along a direction that the optimiser's model gave, so its size is a lower limit. A slab's gap and edges are those of the whole thin slab at its k-points, surface states and underside included, so they aren't the material's own. Where a molecule has no bound empty level, its LUMO is a state of its box. The dipole is the whole cell's, and is positive where its positive end is on top.", "in_order": [{"state": "the surface before the step", "is": "a minimum", "lengths_Å": {"F101–Al84": 1.64}, "bonded_neighbours_Å": {"Al84": "F101 1.64, F100 1.75, O86 1.78, O87 1.80", "F101": "Al84 1.64"}, "bader_charges_e": {"Al84": 2.6, "F101": -0.87}, "gap_eV": {"r²SCAN+rVV10": 4.63, "HSE06-D3(BJ)": 5.66}, "band_edges_from_the_vacuum_eV": {"r²SCAN+rVV10": {"highest_filled": -8.27, "lowest_empty": -3.63}, "HSE06-D3(BJ)": {"highest_filled": -9.13, "lowest_empty": -3.47}}, "dipole_e_Å": -1.2}, {"state": "the arriving gas", "is": "a molecule of AlC₂H₆Cl", "lengths_Å": {"Al104–Cl105": 2.11}, "bonded_neighbours_Å": {"Al104": "C110 1.94, C106 1.94, Cl105 2.11", "Cl105": "Al104 2.11"}, "bader_charges_e": {"Al104": 2.36, "Cl105": -0.85}, "homo_lumo_gap_eV": {"r²SCAN+rVV10": 5.82, "HSE06-D3(BJ)": 6.49}}, {"state": "the adsorbed complex", "is": "a minimum off the path, the lowest that was found with the gas whole, which may lie at another site", "energy_eV": -1.98, "lengths_Å": {"Al104–Cl105": 2.36, "Al104–F101": 1.85, "Cl105–Al89": 2.32}, "bonded_neighbours_Å": {"Al89": "O90 1.85, O81 1.87, O78 1.88, O56 2.12, F71 1.90, Cl105 2.32", "F101": "Al84 1.76, Al104 1.85", "Al104": "F101 1.85, C106 1.93, C110 1.93, Cl105 2.36", "Cl105": "Al89 2.32, Al104 2.36"}, "bader_charges_e": {"Al89": 2.6, "F101": -0.92, "Al104": 2.42, "Cl105": -0.85, "sum over the atoms from the gas": 0.07}, "gap_eV": {"r²SCAN+rVV10": 3.44, "HSE06-D3(BJ)": 4.25}, "dipole_e_Å": -1.13, "other_bonds_since_the_reactants": "O70–Al84 and Al89–Cl105 formed, and O70–Al88 parted"}, {"state": "the path's start", "is": "a minimum", "energy_eV": -1.54, "lengths_Å": {"Cl105–Al84": 2.27, "Al104–F101": 1.81, "Al104–Cl105": 2.33, "F101–Al84": 1.83}, "other_bonds_since_the_reactants": "Al75–F100 formed, and Al63–F100 parted"}, {"state": "the saddle", "is": "a saddle", "energy_eV": -1.18, "lengths_Å": {"Cl105–Al84": 2.16, "Al104–F101": 1.74, "Al104–Cl105": 3.1, "F101–Al84": 1.87}, "angles_deg": {"Al104–Cl105–Al84": 76, "F101–Al84–Cl105": 86, "Cl105–Al104–F101": 62, "Al84–F101–Al104": 135}, "imaginary_wavenumber_per_cm": 101, "bonded_neighbours_Å": {"Al84": "F100 1.81, F101 1.87, O86 1.82, O87 1.85, Cl105 2.16", "F101": "Al104 1.74, Al84 1.87", "Al104": "F101 1.74, F71 2.28, C110 1.92, C106 1.94", "Cl105": "Al84 2.16"}, "bader_charges_e": {"Al84": 2.59, "F101": -0.93, "Al104": 2.43, "Cl105": -0.82}, "gap_eV": {"r²SCAN+rVV10": 4.26, "HSE06-D3(BJ)": 5.07}, "dipole_e_Å": -1.06, "other_bonds_since_the_reactants": "F71–Al104 and Al75–F100 formed, and Al63–F100 parted"}, {"state": "the path's end", "is": "a minimum", "energy_eV": -1.25, "lengths_Å": {"Cl105–Al84": 2.13, "Al104–F101": 1.74, "Al104–Cl105": 3.88, "F101–Al84": 1.89}, "bonded_neighbours_Å": {"Al84": "F100 1.82, F101 1.89, O86 1.84, O87 1.85, Cl105 2.13", "F101": "Al104 1.74, Al84 1.89", "Al104": "F101 1.74, F71 1.95, C110 1.92, C106 1.96", "Cl105": "Al84 2.13"}, "bader_charges_e": {"Al84": 2.59, "F101": -0.93, "Al104": 2.46, "Cl105": -0.83}, "gap_eV": {"r²SCAN+rVV10": 4.16, "HSE06-D3(BJ)": 5.01}, "dipole_e_Å": -1.15, "other_bonds_since_the_reactants": "F71–Al104 and Al75–F100 formed, and Al63–F100 parted"}, {"state": "the surface after the step", "is": "a minimum", "lengths_Å": {"Cl105–Al84": 2.08}, "bonded_neighbours_Å": {"Al84": "F100 1.75, O86 1.78, O87 1.80, Cl105 2.08", "Cl105": "Al84 2.08"}, "bader_charges_e": {"Al84": 2.56, "Cl105": -0.82}, "gap_eV": {"r²SCAN+rVV10": 4.64, "HSE06-D3(BJ)": 5.67}, "band_edges_from_the_vacuum_eV": {"r²SCAN+rVV10": {"highest_filled": -8.23, "lowest_empty": -3.59}, "HSE06-D3(BJ)": {"highest_filled": -9.09, "lowest_empty": -3.42}}, "dipole_e_Å": -1.18}, {"state": "the leaving gas", "is": "a molecule of AlC₂H₆F", "lengths_Å": {"Al104–F101": 1.66}, "bonded_neighbours_Å": {"F101": "Al104 1.66", "Al104": "F101 1.66, C110 1.94, C106 1.94"}, "bader_charges_e": {"F101": -0.89, "Al104": 2.41}, "homo_lumo_gap_eV": {"r²SCAN+rVV10": 6.15, "HSE06-D3(BJ)": 6.68}}]}, "structures": {"about": "Positions in Å of the reacting groups and the atoms that hold them, with the vacuum along +z. The minima and saddles are r²SCAN+rVV10's. The slab is periodic in its plane, so two bonded atoms may be printed a cell apart.", "the path's start": "F71 9.15 -4.00 15.80; Al84 7.66 0.09 16.06; O86 7.51 1.86 15.68; O87 6.56 -0.64 14.81; F100 9.39 0.49 15.94; F101 8.16 -1.56 16.65; Al104 7.51 -1.95 18.29; Cl105 6.58 0.18 18.06; C106 6.16 -3.33 18.08; H107 6.61 -4.31 17.84; H108 5.60 -3.49 19.01; H109 5.45 -3.08 17.30; C110 8.92 -1.85 19.61; H111 9.48 -2.79 19.69; H112 9.64 -1.07 19.37; H113 8.53 -1.63 20.61", "the saddle": "F71 9.15 -3.99 15.85; Al84 7.66 0.08 16.13; O86 7.49 1.85 15.71; O87 6.57 -0.64 14.82; F100 9.41 0.52 15.98; F101 8.32 -1.65 16.33; Al104 8.49 -2.76 17.66; Cl105 6.96 -0.11 18.16; C106 6.98 -3.95 17.93; H107 7.13 -4.99 17.60; H108 6.81 -4.06 19.01; H109 6.05 -3.58 17.49; C110 10.14 -2.53 18.62; H111 10.57 -3.50 18.91; H112 10.88 -2.00 18.02; H113 10.00 -1.96 19.54", "the path's end": "F71 9.21 -3.96 15.85; Al84 7.57 0.09 16.19; O86 7.48 1.85 15.65; O87 6.57 -0.65 14.82; F100 9.33 0.49 16.08; F101 8.18 -1.66 16.54; Al104 8.66 -3.04 17.49; Cl105 6.60 0.18 18.08; C106 7.15 -4.24 17.82; H107 7.18 -5.26 17.41; H108 7.12 -4.43 18.90; H109 6.19 -3.80 17.55; C110 10.27 -2.72 18.49; H111 10.77 -3.65 18.77; H112 10.98 -2.11 17.93; H113 10.06 -2.18 19.42"}, "notes_on_the_results": {"doubts": ["The path's start lies 0.44 eV above the adsorbed complex. No path up to it was converged, so a higher saddle may lie there.", "At the path's start F100 has already moved 1.0 Å, and bonded to a new metal atom. That move's saddle wasn't sought, and may be the higher one."]}, "run_times": ["search for a molecule's low forms with the learned potential OrbMol-v2, 2 runs (10 atoms): 18 to 21 s each on 8 vCPUs (AMD EPYC).", "search for the step's paths with the learned potential PET-MAD and D3(BJ) (113 atoms): 10,700 s on 16 vCPUs (Intel Xeon).", "r²SCAN+rVV10 relaxation, with the learned potential PET-MAD choosing the steps, 11 runs (103 to 113 atoms): 36 to 117 s each on 16 vCPUs (AMD EPYC, Intel Xeon).", "r²SCAN+rVV10 single point, with a search for lower electronic states, 14 runs (103 to 113 atoms): 40 to 138 s each on 16 vCPUs (AMD EPYC, Intel Xeon).", "r²SCAN+rVV10 relaxation of a molecule in the DFT code, with the learned potential PET-MAD choosing the steps, 3 runs (10 atoms): 19 to 21 s each on 8 vCPUs (AMD EPYC).", "r²SCAN+rVV10 single point of a molecule in the DFT code, with a search for lower electronic states, 5 runs (10 atoms): 26 to 99 s each on 8 vCPUs (AMD EPYC, Intel Xeon).", "r²SCAN+rVV10 search for saddles and their ends in the DFT code, with the learned potential PET-MAD choosing the steps (113 atoms): 966 s on 16 vCPUs (AMD EPYC).", "rev-vdW-DF2 single point of a molecule in the DFT code, with a search for lower electronic states, 4 runs (10 atoms): 18 to 37 s each on 8 vCPUs (AMD EPYC).", "RPBE single point of a molecule in the DFT code, with a search for lower electronic states, 4 runs (10 atoms): 9 to 16 s each on 8 vCPUs (AMD EPYC).", "HSE06-D3(BJ) single point of a molecule in the DFT code, with a search for lower electronic states, 4 runs (10 atoms): 29 to 39 s each on 8 vCPUs (AMD EPYC).", "ωB97M-V single point of a molecule in the DFT code, with a search for lower electronic states, 2 runs (10 atoms): 50 to 57 s each on 8 vCPUs (AMD EPYC).", "rev-vdW-DF2 single point, with a search for lower electronic states, 3 runs (103 atoms): 38 to 57 s each on 16 vCPUs (AMD EPYC).", "RPBE single point, with a search for lower electronic states, 3 runs (103 atoms): 21 to 41 s each on 16 vCPUs (AMD EPYC, Intel Xeon).", "HSE06-D3(BJ) single point, with a search for lower electronic states, 3 runs (103 atoms): 11 to 14 s each on one H200.", "ωB97M-V single point, with a search for lower electronic states, 3 runs (103 atoms): 21 to 22 s each on one H200.", "rev-vdW-DF2 single points on 4 structures in the DFT code, with a search for lower electronic states (113 atoms): 187 s on 16 vCPUs (Intel Xeon).", "RPBE single points on 4 structures in the DFT code, with a search for lower electronic states (113 atoms): 96 s on 16 vCPUs (AMD EPYC).", "HSE06-D3(BJ) single points on 4 structures in the DFT code, with a search for lower electronic states (113 atoms): 59 s on one H200.", "ωB97M-V single points on 4 structures in the DFT code, with a search for lower electronic states (113 atoms): 75 s on one H200.", "r²SCAN+rVV10 force constants by finite differences in the DFT code, 5 runs (103 to 113 atoms): 192 to 1,191 s each on 16 vCPUs (AMD EPYC, Intel Xeon).", "r²SCAN+rVV10 force constants by finite differences in the DFT code, 2 runs (10 atoms): 231 to 241 s each on 8 vCPUs (AMD EPYC).", "search for bound states with the learned potential PET-MAD and D3(BJ) (113 atoms): 274 s on 16 vCPUs (Intel Xeon).", "search for low forms with the learned potential PET-MAD and D3(BJ) (103 atoms): 1,075 s on 16 vCPUs (AMD EPYC).", "r²SCAN+rVV10 relaxation of a molecule in the DFT code, with the learned potential OrbMol-v2 choosing the steps, 2 runs (10 atoms): 19 to 28 s each on 16 vCPUs (AMD EPYC).", "a run of the DFT code that needed more memory, 2 runs (10 atoms): 33 to 49 s each on 8 vCPUs (AMD EPYC).", "ωB97M-V single point of a molecule in the DFT code, with a search for lower electronic states, 2 runs (10 atoms): 17 to 19 s each on one H200."]}